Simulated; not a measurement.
{"formula": "Ca8B3N8", "space_group": "C2/m", "property": "electric field gradients and quadrupole couplings", "method": {"name": "r²SCAN", "program": "dft", "known_error": "In our tests on 74 crystals, none a known magnet or with a U, 83 quadrupole couplings lay typically 10% from the measured ones, but small ones can be far off, and in four salts with nearly degenerate d orbitals Fe's Mössbauer splittings were mostly 1.6 to 3 times too large."}, "notes": ["The gradients are for atoms at rest. Vzz is the tensor's principal value of largest size. A coupling is the size of eQVzz/h, for the isotope's tabulated quadrupole moment Q (Stone, IAEA, INDC(NDS)-0833, 2021). A site's number counts its element's sites in the structure's order.", "The gradients are those of the magnetic state, whose order, uneven filling of the orbitals or slight distortion can give a site a gradient or an asymmetry that the structure's symmetry forbids. Where it makes a site's atoms differ, the largest is given. An NQR line leaves out the hyperfine field of that order, which would split it.", "The remaining notes are on the crystal's structure and ground state.", "r²SCAN can give a metal moments that are too large, or that the real one lacks, and can choose the wrong order."], "caution": "The crystal's structure or ground state is in some doubt; see the notes after the results.", "values": {"sites": {"Ca1": {"Vzz_1e21_V_per_m2": 5.03, "asymmetry": 0.65, "isotope": "43Ca", "quadrupole_coupling_size_MHz": 4.96, "highest_NQR_line_MHz": 1.02}, "Ca2": {"Vzz_1e21_V_per_m2": 5.62, "asymmetry": 0.44, "isotope": "43Ca", "quadrupole_coupling_size_MHz": 5.54, "highest_NQR_line_MHz": 1.16}, "Ca3": {"Vzz_1e21_V_per_m2": 5.18, "asymmetry": 0.21, "isotope": "43Ca", "quadrupole_coupling_size_MHz": 5.11, "highest_NQR_line_MHz": 1.09}, "Ca4": {"Vzz_1e21_V_per_m2": -1.63, "asymmetry": 0.48, "isotope": "43Ca", "quadrupole_coupling_size_MHz": 1.61, "highest_NQR_line_MHz": 0.337}, "B1": {"Vzz_1e21_V_per_m2": -3.42, "asymmetry": 0.02, "Vzz_axis": "towards a neighbouring N", "isotope": "11B", "quadrupole_coupling_size_MHz": 3.35, "highest_NQR_line_MHz": 1.68}, "B2": {"Vzz_1e21_V_per_m2": 2.4, "asymmetry": 0.17, "Vzz_axis": "along b", "isotope": "11B", "quadrupole_coupling_size_MHz": 2.35, "highest_NQR_line_MHz": 1.18}, "N1": {"Vzz_1e21_V_per_m2": -0.86, "asymmetry": 0.59, "isotope": "14N", "quadrupole_coupling_size_MHz": 0.424, "highest_NQR_line_MHz": 0.381}, "N2": {"Vzz_1e21_V_per_m2": -2.98, "asymmetry": 0.44, "isotope": "14N", "quadrupole_coupling_size_MHz": 1.47, "highest_NQR_line_MHz": 1.26}, "N3": {"Vzz_1e21_V_per_m2": -3.92, "asymmetry": 0.06, "isotope": "14N", "quadrupole_coupling_size_MHz": 1.94, "highest_NQR_line_MHz": 1.48}, "N4": {"Vzz_1e21_V_per_m2": -3.37, "asymmetry": 0.12, "isotope": "14N", "quadrupole_coupling_size_MHz": 1.67, "highest_NQR_line_MHz": 1.3}}}, "structure": {"cell": {"a": 17.008, "b": 4.892, "c": 6.853, "beta": 106.93}, "sites": [["Ca", "4i", 0.1035, 0, 0.4407], ["Ca", "4i", 0.1749, 0, 0.9818], ["Ca", "4i", 0.3016, 0, 0.6894], ["Ca", "4i", 0.4661, 0, 0.2397], ["B", "2a", 0, 0, 0], ["B", "4i", 0.3119, 0, 0.2974], ["N", "4i", 0.0204, 0, 0.822], ["N", "4i", 0.2267, 0, 0.3327], ["N", "4i", 0.3202, 0, 0.0863], ["N", "4i", 0.3892, 0, 0.4825]], "relaxed_in": "r²SCAN", "starting_structure": "a calculated one from the Alexandria database"}, "ground_state": {"method": "r²SCAN", "program": "dft", "energy_above_hull_meV_per_atom": 81, "magnetic_order": "ferromagnetic", "kind_of_order_is_decided_in_this_method": false}, "notes_on_the_results": {"notes": ["By Löwdin's projections, B1's p orbital along the axis of Vzz holds 0.80 electrons, and the two across it 0.69 each on average; B2's p orbital along the axis of Vzz holds 0.66 electrons, and the two across it 0.74 each on average. These counts move charge from anions to cations, so they compare only between sites with like neighbours, and to about 0.03 electron. In our tests an imbalance of under 0.2 electron followed the gradient poorly.", "At Ca1, Ca2, Ca3, Ca4, N1, N2, N3 and N4, a coarser mesh of k-points may change the gradient by up to a quarter, or by 0.04 × 10²¹ V/m² where it is small.", "The remaining notes are on the crystal's structure and ground state.", "The magnetic order is undecided, since no order with opposed spins was tried.", "The ground state's bands, in r²SCAN, touch or overlap only slightly, and that functional can close a real gap."]}, "run_times": {"this_property": ["r²SCAN single point with electric field gradients, 2 runs (19 atoms, spin-polarised): 42 s (360 k-points) and 94 s (768 k-points) on 16 vCPUs (AMD EPYC).", "r²SCAN single point (19 atoms, 360 k-points, spin-polarised): 56 s on 16 vCPUs (AMD EPYC).", "Together these used 51 vCPU-minutes."]}}